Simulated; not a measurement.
{"formula": "LuBiO3", "space_group": "C2/c", "property": "point defect", "of": {"defect": "O vacancy", "site": ["O", "8f", 0.1489, 0.0356, 0.8274]}, "method": {"name": "r²SCAN supercell at one k-point, searched from several starting structures in PBEsol, corrected for its size, and set against HSE06's band edges", "program": "VASP 6.6.1, with our DFT code for the band edges and the permittivity, and pydefect 0.10.1 for the correction", "known_error": "Seven anion vacancies' levels were 0.6 eV from measured ones on average; formation energies were 0.5 eV off for Schottky and Frenkel pairs, nearly all in halides, and a like calculation of neutral oxygen vacancies was 0.8 eV off."}, "notes": ["Only the nearest neighbours are listed, so longer bonds may be left out. In such a compound of Bi, HSE06's gap may be too wide as well as too narrow, and the levels' depths err with it. The edges' error also passes into the formation energies of charged states, and of those with a shallow or localised carrier.", "The remaining notes are on the crystal's structure and ground state.", "With spin–orbit coupling a gap in r²SCAN is usually too narrow, so it needn't be nearer the real one than the gap without."], "caution": "Some of these results are doubtful; see the notes after them.", "values": {"host_band_gap_eV": 4.1, "stable_charges": [2, 0, -2], "further_charges_may_be_stable": true, "transition_levels": [{"charges": "+2/0", "above_valence_band_eV": 2.92, "below_conduction_band_eV": 1.18}, {"charges": "0/-2", "above_valence_band_eV": 3.3, "below_conduction_band_eV": 0.8}], "formation_energy_with_fermi_level_at_valence_band_top_eV": {"+2": -3.4, "+1": -0.35, "0": 2.43, "-1": 5.96, "-2": 9.03}, "formation_energy_with_fermi_level_in_mid_gap_eV": 0.7, "growth_for_these_energies": {"favours_the_defect": "most", "chemical_potentials_from_elements_at_0_K_eV": {"O": -2.14}, "in_equilibrium_with": ["the phases into which the crystal would decompose, in its place", "elemental Bi", "solid Bi₂O₃ from the Materials Project"]}, "opposite_growth": {"chemical_potentials_from_elements_at_0_K_eV": {"O": -1.1}, "in_equilibrium_with": ["the phases into which the crystal would decompose, in its place", "O₂ gas at 1000 K and 1 bar"], "adds_to_formation_energy_eV": 1.04}, "capture_of_a_carrier": {"charge_before": 0, "captures": "hole", "zero_phonon_line_eV": 2.78, "relaxation_energy_eV": 0.98, "mean_phonon_energy_meV": 35, "huang_rhys_factor": 28.0, "classical_barrier_to_nonradiative_capture_eV": 0.82, "emission_peak_if_radiative_eV": 1.8, "emission_width_at_300_K_eV": 0.57}}, "structure": {"cell": {"a": 10.25, "b": 6.096, "c": 10.459, "beta": 108.45}, "sites": [["Lu", "4c", 0.25, 0.25, 0], ["Lu", "4e", 0, 0.2497, 0.25], ["Bi", "8f", 0.1362, 0.1689, 0.6347], ["O", "8f", 0.0774, 0.1713, 0.0792], ["O", "8f", 0.1489, 0.0356, 0.8274], ["O", "8f", 0.1673, 0.4593, 0.368]], "relaxed_in": "r²SCAN", "starting_structure": "a calculated one from the Alexandria database"}, "ground_state": {"method": "r²SCAN", "program": "our DFT code", "energy_above_hull_meV_per_atom": 31, "magnetic_order": "none"}, "notes_on_the_results": {"notes": ["Charges from +2 to −4 were calculated, in a supercell of 60 atoms whose images lie 10.3 Å apart. There, at one mean-value k-point, away from Γ, VASP relaxed 19 defect structures with PBEsol, and then, with r²SCAN, the best at each charge that the defect held. A relaxation stops, often at its first step in the second functional, once it is predicted to gain under 4 meV more in the first or 8 meV in the second, and that gain is counted. One that runs out of steps may have up to 50 meV left. The size correction (after Kumagai and Oba) uses a static permittivity of 14 to 41 by axis. Of three sites it is on the one that is lowest at a charge of +2, by 0.59 and 0.78 eV in PBEsol. Its other charges were started only there, and on another site its levels may differ. Of the six sites that O has, only three were calculated.", "Aligned by the mean electrostatic potential, HSE06's valence-band top lies 0.59 eV below r²SCAN's, and its conduction-band bottom 0.20 eV above r²SCAN's, whose gap is 3.32 eV with the supercell's settings. These values leave out spin–orbit coupling, which narrows the ground state's gap by 0.31 eV. Unless it is said below, a deep level stays put while those edges move, so its depth changes by that edge's shift.", "The level (+2/0) takes more than one electron at once (negative U), and there the charge +1 lies 0.14 eV higher. The level (0/−2) takes more than one electron at once (negative U), and there the charge −1 lies 0.23 eV higher.", "At a charge of +2, its nearest Bi (at first 2.14 Å away) moves about 0.55 Å outwards, and its 2 nearest Lu (at first 2.20 to 2.29 Å away) move about 0.2 Å outwards. At a charge of 0, its nearest Bi (at first 2.14 Å away) moves about 0.4 Å inwards, and its 2 nearest Lu (at first 2.20 to 2.29 Å away) move about 0.1 Å outwards. At a charge of −2, one O atom nearby moves 1.3 Å away from the site, and then has 2 Lu at 2.18 to 2.22 Å and 1 Bi at 2.26 Å. At a charge of −3, with one unpaired electron and 58% of the atoms' spin on one Bi, one O atom nearby moves 1.3 Å away from the site, and then has 2 Lu at 2.20 to 2.34 Å and 1 Bi at 2.25 Å, while one other O atom moves 0.8 Å away from the site. At a charge of −4, one O atom nearby moves 1.0 Å, and then has 2 Lu at 2.21 to 2.26 Å and 1 Bi at 2.43 Å, while 6 other O atoms move 0.5 to 0.9 Å.", "These energies put the crystal 31 meV per atom above its competing phases of other formulas, so it is taken as level with them, which narrows the chemical potentials' range or fixes them.", "At a charge of 0 the defect can capture a hole from the valence-band top, which frees 2.78 eV. The atoms then move, by 6.0 amu^½ Å in mass-weighted distance, and give 0.98 eV to phonons, so the emission peaks at 1.80 eV. Of that relaxation, 0.34 eV is the correction for the cell's size, mostly for the ions' polarisation beyond it. The motion and its forces are only those within the cell. By the forces that set off that motion, the phonons' mean energy is 35 meV, and so the Huang–Rhys factor is 28. That makes the band 0.44 eV wide at half its height in the cold, and 0.57 eV at 300 K. The two states' parabolas cross 0.82 eV up, which is the classical barrier to capture without light. Any error in HSE06's gap passes into these energies. This capture is at the level (+1/0), 2.78 eV above the valence-band top and 1.32 eV below the conduction-band bottom. That isn't among the levels above, since the state at a charge of +1 misses being stable by 0.14 eV where it comes nearest. In that state, with one unpaired electron and 56% of the atoms' spin on one Bi, its nearest Bi (at first 2.14 Å away) moves about 0.1 Å inwards, and its 2 nearest Lu (at first 2.20 to 2.29 Å away) move about 0.15 Å outwards. Stiff modes rule the phonons' mean energy, so the Huang–Rhys factor is a lower bound. The hole is taken from its band's edge, though by this method it first traps itself in this crystal, by 0.51 eV, which would lower the zero-phonon line by as much. In our tests in GaN, this method's emission peaks were 0.15 to 0.9 eV too low.", "At a charge of −3 or −4 the defect has more electrons than its kind usually holds. The extra electrons may be trapped on the host's atoms beside it, and no run shows whether they would be lower if trapped far away.", "A charge more negative than −2 would be unusual for this defect, and isn't counted. Whether a charge more negative than −2 is stable isn't known, since that turns on an energy that this method can't give.", "These numbers aren't settled, and are only for information. With the Fermi level at the valence-band top, the formation energy came out at 12.54 eV at a charge of −3 and 16.32 eV at −4. Counted from the valence-band top, the runs put the level (−2/−3) at 3.51 eV and the level (−3/−4) at 3.79 eV.", "O₂ is taken as no richer than at 1000 K and 1 bar, and all else is at 0 K. With the Fermi level less than 1.70 eV above the valence-band top its energy is below zero, so it would form until it had pushed the Fermi level back.", "The remaining notes are on the crystal's structure and ground state.", "The crystal's relaxation began in space group Cc with 20 atoms in the primitive cell, and ended within 0.03 Å of the higher symmetry of space group C2/c.", "Without spin–orbit coupling, a wide gap in r²SCAN of an oxide of Bi is typically within about 10% of the measured edge of absorption."]}, "run_times": {"this_property": ["Our DFT code, r²SCAN single point (20 atoms, 32 k-points): 19 s on 4 vCPUs (Intel Xeon).", "Our DFT code, r²SCAN single point (20 atoms, 120 k-points): 14 s on 16 vCPUs (AMD EPYC).", "Our DFT code, HSE06 single point with band energies (20 atoms, 18 k-points, bands at 4 k-points): 99 s on 16 vCPUs (AMD EPYC).", "Our DFT code, r²SCAN single point with band energies (20 atoms, 64 k-points, bands at 4 k-points): 33 s on 4 vCPUs (Intel Xeon).", "Our DFT code, r²SCAN DFPT Γ-point phonons, permittivity and Born charges with their ground state (20 atoms, 32 k-points, further k-points of its own for the field's response): 71 s on 16 vCPUs (AMD EPYC).", "Our DFT code, r²SCAN DFPT Γ-point phonons with their ground state (20 atoms, 108 k-points): 2.6 min on 16 vCPUs (AMD EPYC).", "pydefect, finite-size charge corrections, 24 runs: 2 to 3 s each on 4 vCPUs (AMD EPYC), summing to 54 s.", "Its runs, timed or not, include those on the perfect crystal, and any on an element, but not those behind its hull of competing phases."]}}